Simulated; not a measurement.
{"formula": "Cs2Ag2TiSe4", "space_group": "C222", "property": "spin–orbit splittings at the band edges", "method": {"name": "r²SCAN with spin–orbit coupling", "program": "dft", "known_error": "In our tests on 11 semiconductors with no atom heavier than tellurium, r²SCAN's split-off energies were typically 5% under the measured ones (in Carrier and Wei, arXiv:cond-mat/0403409), while its gaps are usually too narrow, and its spin splittings have had only one test against measurement (Sakano et al., arXiv:1205.3005)."}, "notes": ["The bands, and so the gap, were made self-consistent with spin–orbit coupling, with no atom moved.", "Coordinates of k are in the reciprocal axes of the conventional cell.", "The remaining notes are on the crystal's structure and ground state.", "r²SCAN+rVV10 puts Cu's and Ag's filled d levels too high, so such a compound's gap is typically 0.6 to 1.1 eV too narrow, and can close."], "values": {"r²SCAN_gap_without_the_coupling_eV": 1.59, "r²SCAN_gap_with_the_coupling_eV": 1.58, "valence_top_at": "near k = (0.49, 0.08, 0.49)", "conduction_bottom_at": "zone-boundary point k = (0, 1, 0)", "valence_spin_splitting_meV": 17, "conduction_spin_splitting_meV": 0, "conduction_spin_splitting_coefficient_α_eV_Å": 0.06}, "structure": {"cell": {"a": 6.208, "b": 14.115, "c": 6.177}, "sites": [["Cs", "4k", 0.25, 0.25, 0.2724], ["Ag", "2a", 0, 0, 0], ["Ag", "2c", 0.5, 0, 0.5], ["Ti", "2b", 0, 0.5, 0], ["Se", "8l", 0.2221, 0.3968, 0.7797]], "relaxed_in": "r²SCAN+rVV10", "starting_structure": "a calculated one, made by putting other elements into a structure from the Materials Project or the Crystallography Open Database and relaxing it with the learned potential PET-OMat"}, "ground_state": {"method": "r²SCAN+rVV10", "program": "dft", "energy_above_hull_meV_per_atom": 0, "magnetic_order": "none"}, "notes_on_the_results": {"notes": ["Without the coupling, neither edge is a threefold level that lies clear of the other bands, so no split-off energy is given.", "Spins at the valence edge: the band's two branches lie 17 meV apart. The edge lies 0.186 Å⁻¹ from the zone-boundary point k = (0.5, 0.5, 0.5), where time reversal makes them meet, and 11 meV higher than the band there. The mean of the two branches is higher at the edge too, and without the coupling the edge already lies 0.15 Å⁻¹ from that point. So it has been moved by something besides the splitting, and no linear coefficient describes it. Close to that point the band's branches part by 2αk, with α of 0.09 eV Å roughly along [1 1 0], under 0.05 along [0 0 1], and next to nothing at right angles to both, which doesn't count as the edge's.", "Spins at the conduction edge: the band's two branches lie within 1 meV of each other. Near the zone-boundary point k = (0, 1, 0) they part by 2αk, with a linear coefficient α of 0.06 eV Å along [1 0 0], under 0.05 along [0 0 1], and next to nothing at right angles to both. The spins turn the opposite way to k as k goes round the point, in Dresselhaus's pattern. Their component along any one axis makes up at most 75% of their squared length, with each direction of k weighted by its splitting squared. Rashba's pattern makes up 0% of the spins' squared length, with the same weights."]}, "run_times": {"this_property": ["r²SCAN single point, 2 runs (9 atoms): 14 s (36 k-points) and 49 s (144 k-points) on 4 vCPUs (Intel Xeon).", "r²SCAN single point with band energies, 3 runs (9 atoms, 36 k-points): from 16 s (bands at 7 k-points) to 49 s (bands at 63 k-points) on 4 vCPUs (Intel Xeon), summing to 95 s.", "r²SCAN+SOC single point with band energies (9 atoms, 36 k-points, with a search for the band edges over many further k-points): 34 s on 16 vCPUs (AMD EPYC).", "Together these used 20 vCPU-minutes."]}}